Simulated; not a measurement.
{"formula": "GeTeSe", "space_group": "P1", "property": "phonon spectrum", "method": {"name": "harmonic phonons by finite displacements in r²SCAN+rVV10", "program": "The DFT code for the forces and phonopy 4.13 for the dynamical matrices, with our own scripts for the force constants, their interpolation and the sums", "known_error": "In our tests of r²SCAN on insulators without moments, the highest optical frequency at Γ, without any longitudinal shift, was typically 1.3% from the measured one (91 crystals) and the entropy at 298 K 1.2% (62), with nine in ten within about 6 and 4%, but one soft polar mode was 30% too low. Those tests had phonopy's usual interpolation, and not this one, which hasn't been tested against measurement. It's least sure for the softest sound waves, which it can make too stiff or too soft, and so for the displacements, above all in layers, chains or molecules."}, "notes": ["The force constants are from frozen waves at 8 distinct wavevectors, on a superlattice that is at least 7 Å across. One further wave was calculated apart, and the interpolation doesn't use it.", "The LO–TO splitting is from Born charges and ε∞ found by perturbation theory with r²SCAN.", "The optical frequencies at Γ are without the shift of the longitudinal modes.", "The sums over the modes are given whether or not the crystal survives to each temperature, and leave out anharmonicity and thermal expansion.", "An instability between the calculated wavevectors could be missed, as could a weak one to a uniform strain.", "The Debye temperature is that of a Debye spectrum with the same mean frequency, and can lie far from the usual one, which rests on the sound waves.", "Wavevectors q are in the reciprocal axes of the conventional cell.", "The values leave out spin–orbit coupling."], "caution": "Some of these results are doubtful; see the notes after them.", "structure": {"cell": {"a": 3.849, "b": 6.477, "c": 7.692, "alpha": 97.2, "beta": 102.47, "gamma": 90.5}, "sites": [["Ge", "1a", 0, 0, 0], ["Ge", "1a", 0.1528, 0.5751, 0.292], ["Te", "1a", 0.0392, 0.1877, 0.3216], ["Te", "1a", 0.4128, 0.1046, 0.8005], ["Se", "1a", 0.02, 0.6314, 0.9882], ["Se", "1a", 0.7349, 0.7234, 0.4626]], "relaxed_in": "r²SCAN+rVV10", "starting_structure": "a calculated one from the Alexandria database"}, "values": {"has_imaginary_modes": false, "highest_frequency_cm-1": 297, "optical_frequencies_at_gamma_cm-1": [38, 39, 47, 56, 64, 94, 109, 152, 176, 202, 210, 241, 253, 265, 293], "highest_longitudinal_frequency_at_gamma_cm-1": 296, "frequencies_at_zone_boundary_cm-1": {"q = (0, 0, 1/2)": [14, 20, 30, 35, 39, 48, 56, 64, 96, 105, 152, 176, 203, 210, 240, 252, 269, 296], "q = (0, 1/2, 0)": [23, 30, 33, 39, 50, 55, 61, 67, 85, 104, 155, 179, 202, 208, 242, 263, 270, 296], "q = (0, 1/2, 1/2)": [24, 28, 33, 44, 50, 54, 63, 69, 84, 101, 156, 179, 202, 208, 240, 262, 269, 297], "q = (1/2, 1/2, 1/2)": [44, 58, 61, 68, 78, 84, 87, 91, 105, 126, 154, 169, 214, 225, 234, 237, 260, 277], "q = (1/2, 0, 0)": [45, 48, 54, 72, 78, 86, 90, 101, 101, 124, 149, 168, 218, 222, 232, 242, 251, 273], "q = (1/2, 0, 1/2)": [46, 49, 53, 72, 79, 85, 93, 101, 102, 124, 149, 168, 218, 223, 231, 241, 251, 273], "q = (1/2, 1/2, 0)": [46, 56, 61, 69, 78, 83, 87, 90, 103, 126, 153, 170, 214, 225, 234, 236, 260, 276]}, "dispersion_cm-1": {"(ζ, 0, 0)": {"ζ = 0": [0, 0, 0, 38, 40, 47, 56, 64, 94, 109, 152, 176, 207, 224, 241, 253, 265, 293], "ζ = 1/8*": [14, 17, 35, 45, 49, 60, 64, 74, 93, 107, 150, 174, 210, 225, 239, 252, 261, 289], "ζ = 1/4*": [27, 32, 45, 57, 68, 76, 83, 90, 99, 107, 148, 170, 216, 227, 234, 248, 254, 282], "ζ = 3/8*": [40, 43, 51, 65, 80, 84, 89, 95, 103, 121, 148, 167, 219, 224, 232, 243, 251, 275], "ζ = 1/2": [45, 48, 54, 72, 78, 86, 90, 101, 101, 124, 149, 168, 218, 222, 232, 242, 251, 273]}, "(0, ζ, 0)": {"ζ = 0": [0, 0, 0, 38, 42, 48, 56, 64, 97, 111, 152, 176, 202, 211, 246, 258, 268, 293], "ζ = 1/8*": [8, 10, 21, 37, 44, 48, 56, 65, 94, 111, 152, 177, 202, 210, 245, 259, 268, 293], "ζ = 1/4*": [16, 19, 34, 38, 47, 49, 56, 65, 89, 109, 153, 178, 202, 210, 244, 262, 268, 294], "ζ = 3/8*": [21, 26, 34, 40, 49, 54, 58, 66, 85, 106, 154, 179, 202, 209, 242, 263, 269, 295], "ζ = 1/2": [23, 30, 33, 39, 50, 55, 61, 67, 85, 104, 155, 179, 202, 208, 242, 263, 270, 296]}, "(0, 0, ζ)": {"ζ = 0": [0, 0, 0, 38, 39, 47, 55, 64, 94, 109, 152, 177, 202, 210, 241, 253, 269, 296], "ζ = 1/8*": [6, 7, 13, 38, 39, 47, 56, 64, 95, 108, 152, 177, 202, 210, 241, 253, 269, 296], "ζ = 1/4*": [11, 13, 23, 37, 39, 47, 56, 63, 95, 107, 152, 177, 203, 210, 240, 253, 269, 296], "ζ = 3/8*": [13, 18, 29, 36, 39, 47, 56, 63, 96, 106, 152, 176, 203, 210, 240, 252, 269, 296], "ζ = 1/2": [14, 20, 30, 35, 39, 48, 56, 64, 96, 105, 152, 176, 203, 210, 240, 252, 269, 296]}}, "density_of_states": {"bin_width_cm-1": 20, "percent_of_modes": [1, 8, 15, 12, 12, 6, 2, 6, 6, 0, 8, 9, 8, 5, 3]}, "mean_frequency_cm-1": 137, "mean_frequency_by_element_cm-1": {"Ge": 185, "Te": 98, "Se": 129}, "debye_temperature_of_the_mean_frequency_K": 263, "widest_gap_cm-1": 23, "branch_groups": [{"branches": 10, "range_cm-1": [0, 126], "kinetic_energy_percent": {"Te": 44, "Se": 36, "Ge": 20}}, {"branches": 1, "range_cm-1": [147, 156], "kinetic_energy_percent": {"Te": 69, "Se": 25}}, {"branches": 1, "range_cm-1": [167, 179], "kinetic_energy_percent": {"Se": 73, "Te": 19}}, {"branches": 6, "range_cm-1": [202, 297], "kinetic_energy_percent": {"Ge": 65, "Se": 23, "Te": 12}}], "zero_point_energy_meV_per_atom": 25.5, "vibrational_free_energy_meV_per_atom": {"50 K": 24, "100 K": 17, "200 K": -10, "298 K": -47, "600 K": -207, "1000 K": -478}, "vibrational_entropy_J_per_K_mol_atoms": {"50 K": 8.1, "100 K": 18.1, "200 K": 32.3, "298 K": 41.5, "600 K": 58.5, "1000 K": 71.2}, "isochoric_heat_capacity_J_per_K_mol_atoms": {"50 K": 11.0, "100 K": 17.8, "200 K": 22.5, "298 K": 23.8, "600 K": 24.6, "1000 K": 24.8}, "isochoric_specific_heat_at_298_K_J_per_g_K": 0.255, "mean_on_site_force_constant_N_per_m": {"Ge": 177, "Te": 101, "Se": 105}, "rms_displacement_along_one_axis_at_298_K_Å": {"Ge": 0.125, "Te": 0.137, "Se": 0.146}, "rms_displacement_along_one_axis_at_0_K_Å": {"Ge": 0.045, "Te": 0.045, "Se": 0.051}, "rms_displacement_by_axis_at_298_K_Å": {"Ge": {"a": 0.112, "b": 0.12, "c": 0.139}, "Te": {"a": 0.13, "b": 0.14, "c": 0.136}, "Se": {"a": 0.155, "b": 0.13, "c": 0.154}}}, "ground_state": {"method": "r²SCAN+rVV10", "program": "dft", "energy_above_hull_meV_per_atom": 72, "magnetic_order": "none"}, "notes_on_the_results": {"notes": ["For the interpolation, each force constant, apart from the dipoles' part, which is summed by Ewald's method, is shared among its pair's periodic images, with weights that fall as the seventh power of their distance, and the shares are then adjusted to meet Born and Huang's conditions of rotational invariance and zero stress. That leaves the modes at the superlattice's own wavevectors as they were calculated.", "Calculated apart, the lowest mode is 17 cm⁻¹ at q = (1/6, 0, −1/6), where the interpolation gives 17.", "The zone's boundary is listed only where a wave doubles the cell. The softest mode there has 45% of its kinetic energy on Te, 27% on Ge and 27% on Se, and moves the atoms mostly along b.", "The displacements are rough, since they rest on long waves that slide layers, chains or molecules past one another.", "The dispersion's lines are in the reciprocal axes of the conventional cell, and run from Γ up to the wave that doubles the primitive cell. A point with * is interpolated, which is least sure for the lowest branches, and can make a real mode imaginary, or an imaginary one real. At ζ = 0 the longitudinal modes have their shift for that direction. On a superlattice under 10 Å across, a low mode with * can be off by half or more, as one was in our test of HfVGe.", "The remaining notes are on the crystal's structure and ground state.", "In r²SCAN+rVV10, a gap as narrow as this crystal's is often half the real one, or less."]}, "run_times": {"this_property": ["r²SCAN+rVV10 single point, 182 runs: from 9 s (6 atoms, 384 k-points) to 3.4 min (36 atoms, 60 k-points) on 16 vCPUs, summing to 2.1 h.", "r²SCAN DFPT permittivity and Born charges with their ground state (6 atoms, 224 k-points, further k-points of its own for the field's response): 3.2 min on 16 vCPUs (Intel Xeon).", "phonopy, phonon spectrum and thermal properties from given force constants (6 atoms): 2 s on 4 vCPUs (AMD EPYC).", "phonopy, phonon spectrum and thermal properties from given force constants (6 atoms): 9 s on 1 vCPU (Intel Xeon).", "phonopy, phonon density of states from given force constants (6 atoms): 3 s on 1 vCPU (Intel Xeon).", "phonopy, phonon dispersion from given force constants (6 atoms): 1 s on 1 vCPU (Intel Xeon).", "Together these used 35 vCPU-hours."]}}